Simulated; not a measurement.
{"formula": "C14H14Cl4O", "space_group": "P-1", "property": "orbital make-up of the electronic states", "method": {"name": "r²SCAN+rVV10, with Löwdin's projections of the states", "program": "our DFT code", "known_error": "In our tests on 61 crystals, our DFT code and VASP agreed within 0.05 eV on a centre and 1 point on a share nine times in ten, but another choice of orbitals often changes a share by 10 to 60% of itself, and typically moves a centre by 0.1 eV, or by 0.3 for an early metal's d and 0.7 for a metal's p."}, "notes": ["Our DFT code projects the states on free atoms' orbitals, made orthogonal by Löwdin's method, and our own script averages over energy, so counts and shares are approximate.", "A shell's centre is the mean energy of the middle 80% of its filled states, over all its element's atoms, and its marks are the means around their 10% and 90% points. Its count includes its share of the bonds, so a formally empty shell has one too.", "What a shell has below the lowest energy that is counted, as in the 2s bands of N, O and F, is left out, so its count can be short.", "Energies are from the valence-band top, and states are counted down to −12 eV. A shell may have gaps between its marks, so its centre is a mean and needn't be a level. Weight in a distant band can pull a mark far out, and the centre too.", "The shares of the highest filled and the lowest empty state are means over any states that are degenerate with them. Those within 0.3 eV can differ, since a flatter band nearby can outweigh that state.", "The rest of the states lies in shells that aren't named, such as most elements' outer s, or in no orbital, as between the atoms.", "The remaining notes are on the crystal's structure and ground state.", "In a crystal of molecules, the gap in r²SCAN+rVV10 was typically 35 to 45% narrower than by G₀W₀ in our tests."], "structure": {"cell": {"a": 6.428, "b": 8.648, "c": 11.657, "alpha": 89.19, "beta": 85.07, "gamma": 89.35}, "sites": [["C", "2i", 0.0166, 0.4829, 0.1987], ["C", "2i", 0.0463, 0.1779, 0.2287], ["C", "2i", 0.0588, 0.4477, 0.3223], ["C", "2i", 0.0768, 0.2658, 0.3424], ["C", "2i", 0.2152, 0.4698, 0.1203], ["C", "2i", 0.2589, 0.1786, 0.1569], ["C", "2i", 0.282, 0.5098, 0.3344], ["C", "2i", 0.3092, 0.2375, 0.3676], ["C", "2i", 0.3251, 0.6254, 0.134], ["C", "2i", 0.3314, 0.6563, 0.2635], ["C", "2i", 0.3556, 0.3398, 0.1636], ["C", "2i", 0.3947, 0.0778, 0.3361], ["C", "2i", 0.407, 0.0605, 0.2047], ["C", "2i", 0.408, 0.3684, 0.2921], ["H", "2i", 0.0636, 0.5021, 0.6188], ["H", "2i", 0.0733, 0.7641, 0.8174], ["H", "2i", 0.1823, 0.4521, 0.0312], ["H", "2i", 0.2179, 0.7458, 0.292], ["H", "2i", 0.2428, 0.718, 0.0911], ["H", "2i", 0.3033, 0.5308, 0.4245], ["H", "2i", 0.294, -0.0094, 0.3798], ["H", "2i", 0.3668, 0.9441, 0.1811], ["H", "2i", 0.4242, 0.6225, 0.702], ["H", "2i", 0.4357, 0.9171, 0.8347], ["H", "2i", 0.4853, 0.6975, 0.2808], ["H", "2i", 0.4833, 0.6167, 0.0919], ["H", "2i", 0.4511, 0.936, 0.6327], ["H", "2i", 0.5018, 0.3389, 0.1083], ["O", "2i", 0.1516, 0.4742, 0.831], ["Cl", "2i", 0.0495, 0.0155, 0.751], ["Cl", "2i", 0.1122, 0.7926, 0.5456], ["Cl", "2i", 0.2203, 0.1346, 0.0096], ["Cl", "2i", 0.3447, 0.2669, 0.5178]], "relaxed_in": "r²SCAN+rVV10", "starting_structure": "a measured one from the Crystallography Open Database"}, "values": {"filled_shells": {"C 2p": {"electrons_per_atom": 2.7, "centre_eV": -4.86, "lower_mark_eV": -9.0, "upper_mark_eV": -1.8}, "H 1s": {"electrons_per_atom": 0.7, "centre_eV": -5.02, "lower_mark_eV": -9.6, "upper_mark_eV": -1.9}, "O 2p": {"electrons_per_atom": 4.6, "centre_eV": -3.56, "lower_mark_eV": -6.6, "upper_mark_eV": -0.1}, "Cl 3p": {"electrons_per_atom": 5.1, "centre_eV": -2.58, "lower_mark_eV": -6.0, "upper_mark_eV": -1.3}}, "shares_within_0.3_eV_of_the_valence_band_top_percent": {"O 2p": 52, "C 2p": 34, "H 1s": 6, "Cl 3p": 5, "the rest": 3}, "shares_within_0.3_eV_of_the_conduction_band_bottom_percent": {"C 2p": 50, "O 2p": 22, "Cl 3p": 10, "H 1s": 5, "the rest": 14}, "shares_of_the_highest_filled_state_percent": {"O 2p": 49, "C 2p": 37, "H 1s": 6, "Cl 3p": 6, "the rest": 2}, "shares_of_the_lowest_empty_state_percent": {"C 2p": 49, "O 2p": 20, "Cl 3p": 10, "H 1s": 6, "the rest": 15}}, "ground_state": {"method": "r²SCAN+rVV10", "program": "our DFT code", "energy_above_hull_meV_per_atom": 161, "magnetic_order": "none"}, "run_times": {"this_property": ["Our DFT code, r²SCAN+rVV10 single point with density of states (66 atoms, 36 k-points, 315-point k-mesh for the density of states): 2.2 min on 16 vCPUs (AMD EPYC)."]}}